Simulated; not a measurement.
{"material": "amorphous SiO₂/largely crystalline HfO₂ with an oxide layer of 75% Sr and 25% Ti", "family": "dipole layers between amorphous silica and largely crystalline hafnia", "design": {"dopant": "Ti", "codopant": "Sr", "share": 75}, "added_cations_1e14_per_cm2": {"Sr": 5.44, "Ti": 1.81}, "method": "Learned potentials made this structure. NEP89 quenched the two films, and PET-MAD relaxed them, and then, with every mass set to 25 u, melted the middle of the stack at 5000 K, held it at 3200 K for 4.5 ps, cooled it to 1400 K in 9 ps and then to 100 K, and relaxed it. r²SCAN at 500 eV (PAW, Γ point, dipole correction) then relaxed it for up to 12 steps, towards 0.12 eV/Å. Atoms tagged 0 stayed where the potentials put them, and those tagged 2 moved as one body. The undoped stacks' and crystalline oxides' values were calculated beforehand in the DFT code, with the same PAW files. A threshold shift is the vacuum step of a blank, which is the same stack with a layer of HfO₂, less this stack's.", "check_against_measurements": "This method missed its check: for six elements, differences between mean shifts were 0.32 V off, where 0.25 was allowed and predicting no change gives 0.44. That supports a large change's direction, and not its size. The other quantities are unchecked. Measured with Sr alone, in other stacks: the most negative of five caps of unknown dose (Kirsch et al., Applied Physics Letters, 2008), whose shifts were 0.25 to 0.6 V in size (Sivasubramani et al., VLSI Symposium 2007). Measured with Ti alone, in other stacks: about +0.25 V for 1 nm of its oxide (Maeng et al., Applied Physics Letters 96, 082905, 2010).", "limits": "There is no silicon channel, gate metal or fixed charge, and the layer was put at the interface by hand. The potentials have no explicit long-range electrostatics. PET-MAD's energies favour large dipoles more than r²SCAN's do, so it probably exaggerates differences between layers. The slab's free faces can set its gap. The melt's height is fixed by an assumed volume for each oxide, which the added thickness mostly repeats.", "note": "This is one small glass. Its step scatters from glass to glass by 0.6 to 1.2 V, depending on the layer, so only the mean of many is a prediction. A state's shares are as the DFT code divides it among the atoms, and another division would give other shares.", "zero_of_the_shifts": "The blank only adds HfO₂ to HfO₂, which should shift nothing, yet its vacuum step lies 0.26 ± 0.05 V from that of the stack with no layer, for an unknown cause. So the zero of these shifts is unsure by about that much, and those from the blank were mostly more negative than the measured ones.", "threshold_shift_of_all_cells_V": {"mean": -0.927, "standard_error": 0.08, "cells": 128, "mean_from_the_stack_with_no_layer": -0.662}, "r2SCAN": {"vacuum_step_hafnia_less_silica_eV": 0.119, "slab_gap_eV": 3.383, "highest_filled_state_shares": {"O": 0.93, "Si": 0.0, "Hf": 0.04, "Ti": 0.01, "Sr": 0.02}, "lowest_empty_state_shares": {"O": 0.25, "Si": 0.02, "Hf": 0.02, "Ti": 0.71, "Sr": 0.01}, "threshold_shift_V": -1.91, "largest_force_left_eV_per_angstrom": 0.097, "dopants": {"Sr": {"effective_coordination_number": 5.19, "oxygen_bond_angstrom": 2.557, "share_of_its_oxygens_on_Si": 0.4, "share_of_its_oxygens_on_Hf": 0.56}, "Ti": {"effective_coordination_number": 4.21, "oxygen_bond_angstrom": 1.844, "share_of_its_oxygens_on_Si": 0.56, "share_of_its_oxygens_on_Hf": 0.33}}, "Si_O_Si_bridges": 44, "oxygens_on_one_Si": 8, "O_O_bonds": 0}, "structure_from_the_learned_potentials": {"cell_angstrom": [10.5, 10.5, 29.0], "elements": "O O Si O Si O Si O O O O Si O Si O O Si O O O O O O Si O O O O Si O O O Si Si Si O O Si O O Si O Si O O Si Si O O Si O Si Si O Si Si O O O O O O O O O O O Si O O Si Si Hf O O Hf O Hf Hf O O O O O O Hf O Hf O O O O O Hf Hf O Hf Hf O O Hf Hf O O Hf Hf Hf O O Hf O Hf O O O O O O Hf Hf O O O Hf O Hf O O O O O O O O O O O O Hf O O O Hf Hf Ti O O Sr O O Sr Sr O O Sr O Ti O O O Sr Sr", "tags": "111000110001001010101111110011110111101001001100010100001011100110110101222222112212222211212222122111211211212111222212121211211121111121121121111111111111111111", "positions_angstrom": [[9.223, 4.852, 9.37], [3.238, 3.712, 13.19], [2.268, 6.944, 11.124], [10.055, 2.446, 9.022], [4.059, 4.326, 6.072], [10.076, 6.903, 7.863], [3.922, 5.244, 13.302], [8.071, 6.433, 15.391], [9.13, 8.247, 5.985], [6.52, 6.773, 7.826], [8.006, 0.011, 5.917], [4.594, 8.984, 10.615], [5.602, 4.932, 6.006], [1.937, 6.441, 5.764], [3.005, 5.772, 9.97], [5.473, 0.71, 6.654], [6.73, 5.556, 12.061], [7.048, 4.171, 8.058], [6.577, 7.155, 12.352], [9.766, 10.467, 7.77], [8.8, 0.488, 10.26], [5.283, 8.0, 9.542], [4.044, 10.347, 9.942], [3.105, 1.113, 9.609], [7.883, 2.93, 10.474], [1.358, 7.483, 9.755], [3.003, 5.303, 5.226], [2.064, 6.485, 7.389], [0.952, 0.988, 11.708], [10.061, 1.832, 11.971], [1.164, 4.356, 8.49], [5.304, 4.958, 12.502], [3.913, 1.186, 6.498], [7.232, 8.439, 11.606], [7.729, 4.276, 9.568], [5.9, 9.416, 11.564], [0.779, 7.191, 12.04], [9.46, 9.825, 6.28], [6.631, 3.134, 14.306], [7.665, 1.368, 8.111], [1.809, 9.397, 6.021], [7.821, 8.021, 10.12], [6.841, 5.403, 7.003], [6.835, 9.361, 8.03], [1.575, 0.905, 10.182], [0.036, 3.906, 9.605], [6.793, 7.977, 8.885], [0.389, 10.054, 5.496], [3.007, 0.001, 5.788], [6.354, 1.702, 13.616], [3.948, 2.685, 5.779], [2.541, 5.128, 8.61], [1.074, 7.456, 8.224], [0.328, 6.162, 5.459], [9.141, 1.09, 8.786], [9.542, 6.713, 6.337], [2.798, 6.053, 12.457], [3.537, 4.511, 7.552], [4.821, 1.662, 12.958], [7.463, 1.397, 12.449], [8.474, 8.891, 12.512], [3.166, 1.264, 7.944], [1.465, 8.93, 7.584], [0.66, 4.044, 11.034], [3.345, 8.209, 11.28], [2.218, 7.992, 5.259], [2.166, 1.556, 12.67], [8.541, 1.702, 11.336], [8.254, 5.712, 6.223], [3.644, 2.346, 10.616], [6.946, 0.243, 7.16], [3.544, 2.388, 12.27], [9.827, 8.669, 23.337], [2.823, 2.172, 21.768], [8.072, 4.576, 23.764], [8.075, 0.761, 22.249], [9.821, 2.174, 21.765], [4.574, 0.761, 22.252], [9.555, 7.506, 16.214], [7.989, 0.909, 20.127], [2.823, 7.419, 21.752], [1.075, 9.813, 23.769], [8.248, 8.606, 19.721], [8.078, 9.818, 23.77], [9.825, 4.892, 21.949], [6.325, 8.67, 23.341], [6.323, 10.146, 21.959], [1.076, 6.007, 22.232], [7.994, 5.046, 12.903], [1.289, 3.49, 19.286], [4.571, 9.817, 23.774], [6.438, 6.146, 18.08], [9.83, 7.42, 21.749], [2.825, 3.425, 23.35], [6.324, 3.428, 23.345], [8.072, 2.132, 23.721], [2.908, 2.36, 19.622], [9.823, 3.426, 23.347], [9.826, 10.146, 21.953], [1.082, 8.725, 19.946], [4.548, 10.262, 17.972], [8.068, 4.907, 18.224], [4.576, 2.13, 23.725], [4.642, 3.349, 19.149], [6.434, 7.336, 19.639], [1.075, 0.76, 22.247], [9.933, 2.371, 19.477], [1.432, 10.18, 16.39], [1.074, 7.371, 23.708], [9.969, 7.486, 19.622], [1.075, 4.57, 23.765], [1.05, 4.816, 17.431], [4.093, 5.874, 14.761], [3.059, 8.949, 18.428], [6.325, 4.893, 21.944], [8.077, 7.377, 23.703], [6.32, 2.172, 21.765], [2.826, 4.89, 21.951], [2.656, 7.329, 19.615], [8.075, 6.01, 22.23], [10.389, 8.557, 17.839], [4.576, 4.574, 23.766], [8.108, 6.118, 20.118], [2.824, 8.668, 23.34], [1.088, 1.047, 20.032], [7.94, 10.054, 18.435], [1.07, 2.127, 23.722], [4.547, 6.622, 20.098], [6.001, 9.053, 18.686], [7.922, 3.387, 19.544], [6.327, 7.423, 21.751], [1.014, 6.165, 20.119], [2.27, 3.673, 16.494], [6.432, 1.027, 17.956], [8.149, 9.161, 16.629], [2.95, 1.136, 18.032], [4.578, 7.376, 23.703], [0.697, 10.014, 12.288], [6.263, 2.18, 19.662], [2.824, 10.144, 21.956], [9.364, 3.758, 14.869], [4.606, 0.904, 20.118], [4.575, 6.009, 22.23], [1.136, 10.137, 18.327], [7.849, 4.585, 14.808], [4.423, 9.716, 16.13], [9.774, 3.607, 17.816], [6.422, 8.736, 14.998], [0.619, 6.141, 15.904], [7.205, 4.058, 16.624], [2.639, 1.453, 15.524], [0.455, 4.832, 13.241], [6.599, 0.575, 14.712], [2.561, 6.181, 17.926], [8.298, 1.843, 16.102], [10.436, 8.336, 14.544], [10.307, 8.548, 12.793], [9.714, 0.794, 18.165], [9.578, 6.233, 17.968], [6.854, 5.305, 10.456], [2.45, 7.952, 15.922], [4.593, 4.831, 17.021]]}, "structure_after_r2SCAN": {"cell_angstrom": [10.5, 10.5, 29.0], "elements": "O O Si O Si O Si O O O O Si O Si O O Si O O O O O O Si O O O O Si O O O Si Si Si O O Si O O Si O Si O O Si Si O O Si O Si Si O Si Si O O O O O O O O O O O Si O O Si Si Hf O O Hf O Hf Hf O O O O O O Hf O Hf O O O O O Hf Hf O Hf Hf O O Hf Hf O O Hf Hf Hf O O Hf O Hf O O O O O O Hf Hf O O O Hf O Hf O O O O O O O O O O O O Hf O O O Hf Hf Ti O O Sr O O Sr Sr O O Sr O Ti O O O Sr Sr", "tags": "111000110001001010101111110011110111101001001100010100001011100110110101222222112212222211212222122111211211212111222212121211211121111121121121111111111111111111", "positions_angstrom": [[9.253, 4.825, 9.369], [3.263, 3.546, 13.017], [2.275, 6.816, 11.134], [10.055, 2.446, 9.022], [4.059, 4.326, 6.072], [10.076, 6.903, 7.863], [3.952, 5.034, 13.177], [8.132, 5.684, 15.355], [9.13, 8.247, 5.985], [6.52, 6.773, 7.826], [8.006, 0.011, 5.917], [4.562, 8.887, 10.625], [5.602, 4.932, 6.006], [1.937, 6.441, 5.764], [3.0, 5.671, 10.002], [5.473, 0.71, 6.654], [6.752, 5.413, 12.003], [7.048, 4.171, 8.058], [6.731, 7.011, 12.382], [9.766, 10.467, 7.77], [8.774, 0.434, 10.218], [5.278, 7.958, 9.525], [3.988, 10.227, 9.921], [3.036, 0.986, 9.582], [7.884, 2.883, 10.441], [1.458, 7.468, 9.722], [3.003, 5.303, 5.226], [2.064, 6.485, 7.389], [0.873, 0.797, 11.686], [10.013, 1.694, 11.942], [1.152, 4.351, 8.458], [5.251, 4.92, 12.24], [3.913, 1.186, 6.498], [7.242, 8.341, 11.595], [7.761, 4.242, 9.547], [5.867, 9.254, 11.602], [0.739, 6.97, 11.889], [9.46, 9.825, 6.28], [6.217, 2.955, 14.076], [7.665, 1.368, 8.111], [1.809, 9.397, 6.021], [7.83, 7.99, 10.101], [6.841, 5.403, 7.003], [6.835, 9.361, 8.03], [1.504, 0.715, 10.154], [0.062, 3.882, 9.601], [6.793, 7.977, 8.885], [0.389, 10.054, 5.496], [3.007, 0.001, 5.788], [6.182, 1.454, 13.494], [3.948, 2.685, 5.779], [2.531, 5.109, 8.606], [1.074, 7.456, 8.224], [0.328, 6.162, 5.459], [9.141, 1.09, 8.786], [9.542, 6.713, 6.337], [2.795, 5.98, 12.531], [3.537, 4.511, 7.552], [4.664, 1.286, 12.824], [7.345, 1.275, 12.346], [8.473, 8.863, 12.464], [3.166, 1.264, 7.944], [1.465, 8.93, 7.584], [0.72, 3.945, 11.009], [3.352, 8.093, 11.328], [2.218, 7.992, 5.259], [2.069, 1.408, 12.625], [8.485, 1.626, 11.314], [8.254, 5.712, 6.223], [3.554, 2.216, 10.555], [6.946, 0.243, 7.16], [3.463, 2.177, 12.2], [9.862, 7.68, 23.058], [2.859, 1.183, 21.489], [8.108, 3.587, 23.485], [8.111, -0.227, 21.97], [9.857, 1.185, 21.486], [4.61, -0.227, 21.973], [9.552, 6.858, 16.038], [8.027, -0.066, 19.853], [2.859, 6.431, 21.473], [1.11, 8.825, 23.49], [8.175, 7.653, 19.573], [8.114, 8.829, 23.491], [9.861, 3.904, 21.67], [6.361, 7.682, 23.062], [6.359, 9.158, 21.681], [1.112, 5.018, 21.953], [7.923, 4.703, 12.807], [1.382, 2.567, 18.971], [4.607, 8.828, 23.496], [6.474, 5.19, 17.83], [9.866, 6.431, 21.47], [2.861, 2.436, 23.071], [6.36, 2.44, 23.066], [8.108, 1.143, 23.442], [2.97, 1.432, 19.368], [9.859, 2.437, 23.068], [9.862, 9.158, 21.674], [1.138, 7.744, 19.585], [4.616, 9.39, 17.796], [8.165, 4.043, 17.973], [4.612, 1.141, 23.446], [4.701, 2.372, 18.837], [6.444, 6.405, 19.358], [1.111, -0.228, 21.968], [10.024, 1.517, 19.216], [1.37, 9.104, 16.202], [1.11, 6.382, 23.429], [9.942, 6.571, 19.409], [1.111, 3.581, 23.486], [1.105, 3.991, 17.131], [4.251, 5.474, 14.68], [3.168, 8.008, 18.191], [6.36, 3.904, 21.665], [8.113, 6.389, 23.424], [6.356, 1.184, 21.486], [2.862, 3.901, 21.672], [2.717, 6.349, 19.335], [8.111, 5.022, 21.951], [9.97, 7.951, 17.819], [4.612, 3.585, 23.487], [8.153, 5.155, 19.836], [2.86, 7.68, 23.061], [1.128, 0.123, 19.793], [8.076, 9.091, 18.198], [1.106, 1.138, 23.443], [4.583, 5.642, 19.832], [6.073, 8.067, 18.275], [8.001, 2.445, 19.231], [6.362, 6.434, 21.472], [1.041, 5.22, 19.824], [2.203, 2.824, 16.094], [6.508, 0.09, 17.709], [8.144, 8.507, 16.224], [2.9, 0.194, 17.791], [4.614, 6.388, 23.424], [0.657, 9.842, 12.346], [6.354, 1.236, 19.379], [2.86, 9.156, 21.677], [9.245, 3.026, 14.525], [4.652, -0.064, 19.811], [4.611, 5.02, 21.951], [1.161, 9.233, 18.138], [7.786, 3.954, 14.652], [4.37, 9.106, 15.881], [9.859, 2.808, 17.545], [6.354, 8.412, 14.706], [0.679, 5.484, 15.666], [7.282, 3.168, 16.389], [2.618, 0.445, 15.325], [0.44, 4.443, 13.287], [6.498, 0.321, 14.562], [2.671, 5.239, 17.637], [8.468, 1.054, 15.908], [10.269, 7.723, 14.324], [10.267, 8.284, 12.68], [9.794, 0.032, 17.893], [9.655, 5.438, 17.703], [6.915, 5.312, 10.391], [2.674, 7.069, 15.737], [4.718, 3.885, 16.649]]}, "run_times": ["melt and quench of 2 cells with the learned potential PET-MAD, 64 runs (162 atoms): 2,042 to 5,028 s each on 4 vCPUs (AMD EPYC, Intel Xeon).", "r²SCAN relaxation, 128 runs (162 atoms): 118 to 1,230 s each on 16 vCPUs (AMD EPYC, Intel Xeon).", "HSE06 single point, 4 runs (162 atoms): 370 to 527 s each on 16 vCPUs (AMD EPYC)."]}